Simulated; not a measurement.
{"formula": "CsRbGeBr4", "space_group": "I4mm", "property": "orbital make-up of the electronic states", "method": {"name": "r²SCAN+rVV10, with Löwdin's projections of the states", "program": "our DFT code", "known_error": "In our tests on 61 crystals, our DFT code and VASP agreed within 0.05 eV on a centre and 1 point on a share nine times in ten, but another choice of orbitals often changes a share by 10 to 60% of itself, and typically moves a centre by 0.1 eV, or by 0.3 for an early metal's d and 0.7 for a metal's p."}, "notes": ["Our DFT code projects the states on free atoms' orbitals, made orthogonal by Löwdin's method, and our own script averages over energy, so counts and shares are approximate.", "A shell's centre is the mean energy of the middle 80% of its filled states, over all its element's atoms, and its marks are the means around their 10% and 90% points. Its count includes its share of the bonds, so a formally empty shell has one too.", "Energies are from the valence-band top, and states are counted down to −17 eV. A shell may have gaps between its marks, so its centre is a mean and needn't be a level. Weight in a distant band can pull a mark far out, and the centre too.", "The shares of the highest filled and the lowest empty state are means over any states that are degenerate with them. Those within 0.3 eV can differ, since a flatter band nearby can outweigh that state.", "The rest of the states lies in shells that aren't named, such as most elements' outer s, or in no orbital, as between the atoms. Most metals' empty p shells aren't projected on, so their neighbours' counts and shares take in part of that weight.", "The empty d shell of Cs isn't projected on, so the other atoms' shares take in part of that weight.", "These states are calculated without spin–orbit coupling, which would split Br 4p, Cs 5p and Rb 4p.", "The remaining notes are on the crystal's structure and ground state.", "The gap of a halide in r²SCAN+rVV10 is typically 25 to 35% too narrow, by our tests."], "values": {"filled_shells": {"Cs 5p": {"electrons_per_atom": 6.0, "centre_eV": -8.32, "lower_mark_eV": -8.4, "upper_mark_eV": -8.2}, "Rb 4p": {"electrons_per_atom": 6.0, "centre_eV": -11.15, "lower_mark_eV": -11.2, "upper_mark_eV": -11.1}, "Ge 4s": {"electrons_per_atom": 1.9, "centre_eV": -7.02, "lower_mark_eV": -10.7, "upper_mark_eV": -1.1}, "Ge 4p": {"electrons_per_atom": 1.7, "centre_eV": null, "lower_mark_eV": null, "upper_mark_eV": -2.6}, "Br 4p": {"electrons_per_atom": 5.5, "centre_eV": -2.87, "lower_mark_eV": -4.8, "upper_mark_eV": -2.0}}, "shares_within_0.3_eV_of_the_valence_band_top_percent": {"Br 4p": 56, "Ge 4s": 33, "Ge 4p": 8, "the rest": 3}, "shares_within_0.3_eV_of_the_conduction_band_bottom_percent": {"Ge 4p": 77, "Br 4p": 7, "Ge 4s": 1, "the rest": 15}, "shares_of_the_highest_filled_state_percent": {"Br 4p": 61, "Ge 4s": 36, "the rest": 2}, "shares_of_the_lowest_empty_state_percent": {"Ge 4p": 80, "Br 4p": 3, "the rest": 16}}, "structure": {"cell": {"a": 5.434, "c": 17.463}, "sites": [["Cs", "2a", 0, 0, 0], ["Rb", "2a", 0, 0, 0.2811], ["Ge", "2a", 0, 0, 0.6434], ["Br", "2a", 0, 0, 0.4769], ["Br", "2a", 0, 0, 0.7992], ["Br", "4b", 0, 0.5, 0.145]], "relaxed_in": "r²SCAN+rVV10", "starting_structure": "a calculated one from the Alexandria database"}, "ground_state": {"method": "r²SCAN+rVV10", "program": "our DFT code", "energy_above_hull_meV_per_atom": 25, "magnetic_order": "none"}, "notes_on_the_results": {"notes": ["Part of Ge 4p lies far down, among the s bands, which pull its lower mark down to −15.4 eV, and can pull its centre too, which comes out at −5.59 eV, so neither is given as a value.", "The highest energy at which Cs 5p holds most of the states is −8.17 eV, with no empty range between that and the next filled states. The highest energy at which Rb 4p holds most of the states is −11.12 eV, and the next band begins 1.65 eV above that."]}, "run_times": {"this_property": ["Our DFT code, r²SCAN+rVV10 single point with density of states (7 atoms, 5×5×5 k-mesh, 11×11×11 k-mesh for the density of states): 31 s on 16 vCPUs (Intel Xeon)."]}}